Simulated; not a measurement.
{"formula": "TlBiS2", "space_group": "R-3m", "property": "relaxed structure and ground state", "method": {"name": "MS2", "program": "VASP 6.6.1", "in_general": "The crystal is relaxed with density functional theory in VASP, a plane-wave PAW code, using MS2, a meta-GGA functional, with spin. DFT starts from a learned potential's guess (PET-MAD or PET-OMat) where that lies near the starting structure, and from the starting structure too where the guess goes far. A few collinear magnetic orders are tried wherever a moment survives, and the relaxation keeps the starting symmetry unless such an order lowers it. All this is at 0 K, for perfectly ordered crystals, without zero-point energy, spin–orbit coupling, a Hubbard U or long-range dispersion forces. VASP gives the energies, forces and stresses, and our own optimiser moves the atoms and the cell, with the stress corrected for the finite cutoff. In our tests, runs on one structure settled in states up to 0.17 eV per atom apart, and volumes were up to 8% too small.", "caveats": ["Spin–orbit coupling, which is left out, may narrow or close this gap. In our tests on 266 insulators with bismuth, pooled over methods from PBE and r²SCAN to hybrids and G₀W₀, it took 0.45 eV off the gap in the median, and up to 1.7."]}, "structure": {"cell": {"a": 4.098, "c": 22.168}, "sites": [["Tl", "3a", 0, 0, 0], ["Bi", "3b", 0, 0, 0.5], ["S", "6c", 0, 0, 0.2373]], "relaxed_in": "MS2", "starting_structure": "a measured one from the Crystallography Open Database", "before_relaxation": {"space_group": "R-3m", "cell": {"a": 4.104, "c": 21.872}, "sites": [["Tl", "3a", 0, 0, 0], ["Bi", "3b", 0, 0, 0.5], ["S", "6c", 0, 0, 0.2376]]}}, "values": {"volume_Å3_per_atom": 26.87, "density_g_per_cm3": 7.38, "formation_energy_eV_per_atom": -0.408, "band_gap_eV": 0.56, "least_direct_gap_eV": 0.56, "magnetic_order": "none"}, "measured": ["Measured at 295 K: a = 4.104 Å and c = 21.872 Å (Teske and Bensch, Acta Crystallographica E, 2006; COD 2209681). The relaxed volume is 1.1% larger. In the measured cell, the relaxed fractional coordinates put every atom within 0.01 Å of its measured place."], "notes_on_the_results": {"notes": ["Relaxed TlBiS₂: space group R-3m, 4 atoms in the primitive cell, 26.87 Å³ per atom, 7.38 g/cm³", "Neighbours: Tl has 6 S at 3.18 Å [TlS₆ octahedron, angles 80 to 100°]. Bi has 6 S at 2.84 Å [BiS₆ octahedron]. S has 3 Bi at 2.84 Å and 3 Tl at 3.18 Å.", "Formation energy: −0.408 eV per atom, from hcp Tl (space group P6_3/mmc), rhombohedral Bi (space group R-3m) and orthorhombic S₈ (space group Fddd).", "Magnetism: no moments survive from a start with parallel spins.", "Band gap (MS2): 0.56 eV, direct, at Γ. Spin–orbit coupling, which is left out, may narrow or close this gap. In our tests on 266 insulators with bismuth, pooled over methods from PBE and r²SCAN to hybrids and G₀W₀, it took 0.45 eV off the gap in the median, and up to 1.7."]}, "run_times": {"this_calculation": ["VASP, MS2 single point (4 atoms, 49 k-points, spin-polarised, light settings): 48 s on 4 vCPUs (AMD EPYC).", "The learned potential PET-OMat, finite-difference Hessian to precondition DFT's relaxation, 2 runs (4 atoms): 10 to 11 s each on 4 vCPUs (AMD EPYC).", "VASP, MS2 relaxation, 2 runs (4 atoms): 73 s (108 k-points, 2 steps) and 2.9 min (242 k-points, 3 steps) on 4 vCPUs (AMD EPYC).", "VASP, MS2 single point with band energies (4 atoms, 242 k-points, bands at 164 k-points): 5.9 min on 4 vCPUs (AMD EPYC).", "Together these used 45 vCPU-minutes."]}}